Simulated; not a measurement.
{"formula": "YbRhSn", "space_group": "P-62m", "property": "optical response and colour of a metal", "method": {"name": "r²SCAN", "program": "dft", "known_error": "In our tests on 21 metals, its reflectance near 633 nm missed the measured one by 4 percentage points in the median, but by 19 to 28 in copper, TiN and AuAl₂, and in an earlier test by 38 in VN."}, "notes": ["The spectrum is that of independent particles, without local fields or spin–orbit coupling. The free electrons' damping isn't calculated, but taken as 0.1 eV. The transitions between bands are smeared by 0.1 eV, and their lifetimes, which would smooth peaks and dips, are left out.", "A reflectance is a flat surface's at normal incidence, and the colour is that of its mirror reflection in daylight. They and ε are means over polarisations. The film is free-standing and has that mean ε, and the sunlight is AM1.5G. The sphere is far smaller than the wavelength, and a value for a range is a mean over photon energy.", "Correlation, which makes the electrons of a narrow f band heavier, is left out, so the real plasma energies are probably lower. r²SCAN misplaces the f levels of Yb, so the transitions from or to them are unreliable.", "The lowest plasmon is taken as the first energy at which ε₁ rises through zero with an ε₂ under 2, or under 5 if that zero is sharp. The strongest peak of energy loss can lie far higher. Over 8 eV ε₁ often grazes zero, so the plasmon can be many eV wide, and another zero could have counted. Its energy hasn't been tested against measurement.", "The remaining notes are on the crystal's structure and ground state.", "A real form can lie above another if it is made at high pressure or temperature. DFT can also misrank two forms, as r²SCAN puts rutile above anatase, and hcp Co above bcc.", "r²SCAN binds trivalent Yb too weakly, by about 0.6 eV for each Yb atom beyond its usual error, and divalent YbCl₂ by 0.4, in our tests against measurement. It also puts Yb's filled 4f levels too high, which narrows the gap of a compound of divalent Yb or closes it."], "caution": "The crystal's structure or ground state is in some doubt; see the notes after the results.", "values": {"unscreened_plasma_energy_of_free_electrons_eV": 2.48, "least_unscreened_plasma_energy_over_polarisations_eV": 2.31, "polarisation_of_plasmon_and_onset": "along c", "lowest_plasmon_eV": 14.4, "interband_onset_eV": null, "reflectance_percent": {"450 nm": 51, "550 nm": 50, "633 nm": 56, "650 nm": 59}, "permittivity_at_633_nm": {"ε1": -3.1, "ε2": 15}, "interband_ε2": {"0.5 eV": 89, "0.75 eV": 66, "1 eV": 49, "1.25 eV": 30, "1.5 eV": 23, "2 eV": 15, "3 eV": 9.7, "5 eV": 6.8}, "plasmonic_quality_−ε1/ε2_at_633_nm": 0.21, "colour_CIELAB": {"L*": 77, "a*": 2, "b*": 1, "C*": 2}, "sunlight_absorbed_by_an_opaque_piece_percent": 40, "daylight_through_a_10_nm_film_percent": 29, "width_of_hyperbolic_range_eV": 0.0, "absorption_of_a_small_sphere_in_water_um2_per_um3": {"400 to 700 nm": 20, "700 to 1350 nm": 5.1}, "mean_interband_ε2_from_800_to_2500_nm": 49}, "structure": {"cell": {"a": 7.352, "c": 3.995}, "sites": [["Yb", "3f", 0.4077, 0, 0], ["Rh", "1a", 0, 0, 0], ["Rh", "2d", "1/3", "2/3", 0.5], ["Sn", "3g", 0.7407, 0, 0.5]], "relaxed_in": "r²SCAN", "starting_structure": "a measured one from the Crystallography Open Database"}, "ground_state": {"method": "r²SCAN", "program": "dft", "energy_above_hull_meV_per_atom": 15, "magnetic_order": "none"}, "notes_on_the_results": {"notes": ["The free electrons' plasma energy is 2.48 eV (2.3 across c and 2.8 along c). The plasmon is given for light polarised along c, where the crystal conducts best. That polarisation's ε₁ first rises through zero at 0.52 eV, but with an ε₂ of 78 that is too damped to count as a plasmon. The lowest zero that is sharp, or has little loss, is the plasmon at 14.40 eV.", "For light polarised along c, the ε₂ of the transitions between bands is already over 1 at 0.3 eV, the lowest energy that is looked at, so no onset is given. A clear window, in which it stays under 1 just above the plasmon, is looked for only where the plasmon lies under 5 eV.", "At 633 nm, by axis, ε is −5.7 + 10i across c and 2.2 + 23i along c. Depending on the polarisation, it reflects 57% across c and 55% along c, a contrast of 2 points.", "The absorption of a small sphere of it in water has no strong, clear peak between 0.5 and 5 eV, but rises to 75 μm² per μm³ by 5 eV. The sphere's plasmon needs ε₁ near −3.5 and a small ε₂.", "From 5.78 eV to 6.44 eV, ε₁ is negative for one polarisation and positive for another, and that is the widest of several such stretches. But to count as hyperbolic it has to be larger in size than ε₂ in both, and no such range is 0.05 eV wide. Within that stretch it comes nearest at 5.90 eV, where ε is −1.2 + 6.2i across c and 0.90 + 4.8i along c.", "The remaining notes are on the crystal's structure and ground state.", "Its cell's c ends 9% longer than in the measured structure from which it began, which is beyond the usual error.", "The crystal lies 15 meV per atom above another structure of this formula, one built by analogy in space group Pnma.", "Spin–orbit coupling takes the ground state's density of states at the Fermi level from 0.97 to 2.16 per eV per atom. So large a change may come from a sharp peak, and is then unreliable."]}, "run_times": {"this_property": ["r²SCAN single point with independent-particle optics (9 atoms, 396 k-points, 84 empty bands): 29 min on 4 vCPUs (AMD EPYC)."]}}